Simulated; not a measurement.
{"formula": "Rb2CdP2O6", "space_group": "R-3m", "property": "band gap", "method": {"name": "HSE06, without phonons or spin–orbit coupling, but for the values that name the coupling", "program": "dft", "known_error": "In our tests on crystals other than halides to which it gave 4 to 6 eV, HSE06 missed 14 measured band gaps by 0.4 eV on average, nearly always too narrow, and 28 edges of absorption by as much, either way."}, "notes": ["Coordinates of k are in the reciprocal axes of the conventional cell."], "structure": {"cell": {"a": 5.823, "c": 17.001}, "sites": [["Rb", "6c", 0, 0, 0.227], ["Cd", "3a", 0, 0, 0], ["P", "6c", 0, 0, 0.4356], ["O", "18h", 0.1464, 0.8536, 0.5887]], "relaxed_in": "r²SCAN", "starting_structure": "a calculated one from the Alexandria database"}, "values": {"band_gap_eV": 5.02, "gap_type": "indirect", "valence_top_at": "zone-boundary point k = (0, 0.5, 1)", "conduction_bottom_at": "zone-boundary point k = (0, 0, 1.5)", "least_direct_gap_eV": 5.24, "least_direct_gap_at": "zone-boundary point k = (0, 0, 1.5)", "band_gap_with_spin_orbit_eV": 5.02}, "ground_state": {"method": "r²SCAN", "program": "dft", "energy_above_hull_meV_per_atom": 34, "band_gap_eV": 4.06, "magnetic_order": "none"}, "notes_on_the_results": {"notes": ["Spin–orbit coupling doesn't change the gap in r²SCAN on this structure, and so is taken not to change HSE06's."]}, "run_times": {"this_property": ["HSE06 single point with band energies (11 atoms, 50 k-points, bands at 1 k-point): 13 s on 16 vCPUs (Intel Xeon).", "r²SCAN+SOC single point with band energies (11 atoms, 4×4×4 k-mesh, with a search for the band edges over many further k-points): 10 s on 16 vCPUs (Intel Xeon).", "Together these used 6.1 vCPU-minutes.", "Of these, the runs added for a study of the band edges with spin–orbit coupling (methods run: r²SCAN+SOC) used 2.7 vCPU-minutes.", "A calculation may also rest on runs that weren't added for it."]}}